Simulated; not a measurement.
{"formula": "Ge(SO3)2", "space_group": "P2_1/c", "property": "surface energy and band edges", "of": {"face": "(0 1 0)", "termination": "O, with O at 1.27 Å, S at 1.46 Å, O at 1.56 Å and Ge at 2.70 Å beneath it as cut"}, "method": {"name": "r²SCAN on a slab, with HSE06 for the band edges that are marked so", "program": "dft", "known_error": "In our tests on ten faces, ionisation energies were on average 0.4 eV off in HSE06 and 0.8 in r²SCAN, and up to 1.1 and 1.7 too low (MgO), and seven faces' affinities 0.3 and 0.4 eV off on average, and up to 0.9 and 1.2; the surface energy is untested."}, "notes": ["The band edges are the crystal's own, and leave out the face's states in the gap.", "The cut isn't flat, but goes round some atoms.", "The cut breaks 5.7 Ge–O (1.88 Å) bonds per nm², for the two new faces together.", "The slab is bare and stoichiometric. A learned potential (PET-OMat) chose its cut and starting positions, from which r²SCAN relaxed it, with its middle held. A reconstruction may have been missed.", "The remaining notes are on the crystal's structure and ground state.", "The gap in r²SCAN is typically 20 to 30% too narrow, by our tests."], "caution": "Some of these results are doubtful; see the notes after them.", "values": {"surface_energy_J_per_m2": 0.65, "ionisation_energy_eV": 9.91, "electron_affinity_eV": 5.93, "ionisation_energy_hse06_eV": 10.76, "electron_affinity_hse06_eV": 5.69, "gap_at_face_eV": 2.65, "filled_surface_states_above_valence_top_eV": 1.33, "tensile_surface_stress_averaged_over_directions_N_per_m": 0.4, "outer_atoms_move_out_from_slab_middle_A": {"O": 0.45}}, "structure": {"cell": {"a": 4.907, "b": 6.643, "c": 8.67, "beta": 123.88}, "sites": [["Ge", "2a", 0, 0, 0], ["S", "4e", 0.32, 0.1866, 0.8086], ["O", "4e", 0.206, 0.0934, 0.2457], ["O", "4e", 0.2771, 0.1717, 0.9733], ["O", "4e", 0.3035, 0.7152, 0.5857]], "relaxed_in": "r²SCAN", "starting_structure": "a guess, made by putting other elements into another crystal's structure, and relaxing or resizing it with learned potentials", "slab": {"atoms": 54, "thickness_A": 19.9, "surface_cell": {"a": 4.91, "b": 7.2, "gamma": 90.6}}}, "ground_state": {"method": "r²SCAN", "program": "dft", "energy_above_hull_meV_per_atom": 32, "magnetic_order": "none"}, "notes_on_the_results": {"notes": ["Relaxing moves O atoms by up to 1.2 Å, so the values are of a face that has rearranged, and may no longer end as it was cut.", "The face's states suggest that broken Ge–O bonds are left dangling, and a face that rebonds can have a far lower energy and other band edges."]}, "run_times": {"this_property": ["The learned potential PET-OMat, first guess at the structure, which DFT may not use (18 atoms): 17 s on 4 vCPUs (AMD EPYC).", "The learned potential PET-OMat, screening and relaxations of candidate slabs, 4 runs (at most 128 atoms): from 2.8 min (1 face) to 18 min (12 faces) on 16 vCPUs (AMD EPYC), summing to 27 min.", "r²SCAN relaxation in a fixed cell, 8 runs (cell with vacuum): from 18 s (36 atoms, 12 k-points, 9 steps) to 90 s (90 atoms, 9 k-points, 9 steps) on 16 vCPUs, summing to 5.5 min.", "r²SCAN single point, 8 runs (cell with vacuum): from 11 s (36 atoms, 20 k-points) to 30 s (90 atoms, 12 k-points) on 16 vCPUs (AMD EPYC), summing to 2.6 min.", "r²SCAN single point, 7 runs: from 8 s (18 atoms, 60 k-points) to 23 s (54 atoms, 4 k-points, cell with vacuum) on 4 vCPUs (AMD EPYC), summing to 1.8 min.", "r²SCAN single point with band energies, 4 runs (cell with vacuum): from 31 s (54 atoms, 15 k-points, bands at 29 k-points) to 60 s (90 atoms, 12 k-points, bands at 16 k-points) on 16 vCPUs (AMD EPYC), summing to 3.0 min.", "r²SCAN single point with band energies, 2 runs (18 atoms, bands at 1 k-point): 9 s (24 k-points) and 10 s (36 k-points) on 4 vCPUs (Intel Xeon).", "HSE06 single point with band energies (18 atoms, 24 k-points, bands at 1 k-point): 9 s on 16 vCPUs (AMD EPYC).", "HSE06 single point, 4 runs (cell with vacuum): from 31 s to 64 s (both of those: 54 atoms, 4 k-points) on 16 vCPUs, summing to 3.2 min.", "Together these used 11 vCPU-hours.", "These runs were for 4 cuts of its faces together."]}}